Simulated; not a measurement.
{"step": "Ru(acac)3* → Ru(CH3C(O)CC(CH3)O)(acac)2* + H*", "covered_by": "H*, 18 in the cell, or 11.2 a nm²", "abbreviations": {"acac": "acetylacetonate, C5H7O2"}, "face": "RuAl(100)", "about": "Part of a network of reactions for the thermal atomic layer deposition of RuAl on itself. The slab was cut from the crystal at rev-vdW-DF2's lattice (a = 2.993 Å), and is 8.8 Å thick, with its lowest 57% of atoms held and Al outermost. In rev-vdW-DF2 it had the lowest surface energy of 8 endings of 5 low-index faces that aren't polar, each in its smallest cell, at chemical potentials midway between those of the film's equilibria with its two neighbouring solids. In rev-vdW-DF2's tests of this slab with Cl, CO and an adatom, a finer k-mesh than the energies' moved an energy of adsorption by up to 0.02 eV (0.9%), a wider cell (where the site was the same) by 0.02 eV (0.9%), and more held layers by 0.02 eV (1.2%), where the percentages are of those energies' mean size.", "method": "Plane-wave PAW DFT in our DFT code. rev-vdW-DF2 made the structures and vibrations, from starts that learned potentials proposed, and r²SCAN+rVV10, optB88-vdW and RPBE are single points on those structures. optB88-vdW is close kin to rev-vdW-DF2, so their agreement shows little. RPBE has no dispersion, so it binds large fragments too weakly, to the slab and to each other. A star marks what is adsorbed. Energies are electronic, with no zero-point energy unless they say so. PET-MAD ran with D3 dispersion. The slab is Al72Ru54, with its lowest 72 atoms held, in a cell of 1.61 nm² by 27.5 Å, with a dipole correction. Its k-mesh is 2×2 shifted for structures and 3×3 for energies, which are extrapolated from a Gaussian smearing of 0.2 eV. Each energy had a search for lower electronic states. rev-vdW-DF2's also tested for a magnet, and the other methods have spin only where it found one. In a bond or a structure the slab's atoms are marked (s) and the layer's (l), and z is from the slab's highest atom under the layer alone. Atoms count as bonded within 1.22 times the sum of their covalent radii plus 0.1 Å, and hollows of different stacking aren't told apart. Wavenumbers are with the slab held still, so by the reduced mass the stretch of a bond to one of its atoms is too low, by up to about half where that atom is much the lighter. The layer is held still too, so the stretch of a heavy atom's bond to one of its light atoms can be several times too low. The layer's copies are spectators, and whatever the equation names is added to them. Every structure has that same count, which stay whole on the slab but are arranged anew, and its energy is taken against the layer alone, as its own search arranged it, which needn't be the lowest way. What is added can squeeze the spectators into the rest of a small cell, which can cost more than on a wide face at this coverage. Only a metal atom that is added, bare or in a complex, may bond to spectators, and not if one of its ligands is their like. Any other bond to one counts as another species, and so as another step. Whether such a layer would form, or last at a process's temperature, isn't tested here. Each reactant and product is at its lowest found, in a cell of its own with the whole layer. But Ru(acac)3* was sought by landing the free molecule, so a lower form may lie behind a barrier. A path may pass through such a form, and the values still count from the given one.", "the_layer_alone_in_rev-vdW-DF2": {"copies_by_their_bonds": {"H to 1 Ru": 10, "H to 1 Al": 8}}, "search": "The learned potential PET-MAD began 18 scans and 40 guesses with the bonds half made, tried tops in 64 further arrangements of the spectators, and refined the lowest. Another search began from a low pose of Ru(acac)3* that DFT had relaxed. DFT tried only the lowest few paths, and a lower one may exist. Moves between sites, of the spectators too, are taken to be faster than the step.", "known_errors": ["Against 15 barriers of small molecules on Ru, Rh, Ir and NiAl, derived from measurements (three are those of functionals that match molecular beams, one of them RPBE), the mean absolute error was 0.41 eV (46% of the mean size) in rev-vdW-DF2, 0.50 (55%) in r²SCAN+rVV10, 0.35 (39%) in optB88-vdW and 0.16 (18%) in RPBE. On average rev-vdW-DF2 put the 7 from the gas 0.56 eV (77%) too low, the 5 splittings on the surface 0.29 eV (31%) too low and the 3 recombinations 0.28 eV (22%) too high. In rev-vdW-DF2, 29 differences between them of over 0.2 eV (0.87 on average) were 58% off, and 86% had the right sign. So rev-vdW-DF2 missed our pass mark (0.2 eV and 25%, with differences under 50% off and 85% right in sign). RPBE met it. Trends between faces are barely tested. No measured case had a halogen, a precursor or a large ligand, or was on Mo or a silicide.", "In all 26 whole reactions that were checked against tabulated enthalpies (of metal halides, carbonyls and RuO₄), all four methods put the way from the gaseous precursor to the film too far uphill, by a mean 1.6 to 1.9 eV a molecule (47% to 57% of the mean size). Their spread doesn't show this error, and how it's shared among the steps is unknown.", "That check is of clean faces. Among spectators only two values were checked, water's binding among O on Ru and CO's barrier to burning among O on Rh (with 0.44 of a layer, against the measured 0.5), and the mean absolute error was 0.18 eV (20% of the mean size) in rev-vdW-DF2, 0.33 (37%) in r²SCAN+rVV10, 0.18 (21%) in optB88-vdW and 0.27 (30%) in RPBE. These are too few for a pass.", "A lower arrangement may exist. A fragment that is no step's reactant has seldom had such a start.", "Of 161 random states and tops on covered faces, a search twice as long from another seed found one lower by over 0.1 eV for 29 (18%), by 1.12 eV at most, and only a higher one for 25. It found one for 1 of the 2 that had none.", "In 14 random cases with no spin in the narrower cells, VASP's r²SCAN+rVV10 gave the saddles' heights over their two ends within 0.008 eV of this program's on average (1.0% of their mean size), and 0.04 eV at worst."], "outcome": "The top is a saddle that was converged on DFT's forces, with a negative curvature along its mode. DFT relaxations from its two sides gave the structures before and after it. Those could stop at 0.05 eV/Å, so either may be a shelf and no true minimum.", "top_above_the_reactants_eV": {"covered": {"r²SCAN+rVV10": 2.37, "optB88-vdW": 2.56, "RPBE": 3.65}, "clean": {"r²SCAN+rVV10": 2.32, "optB88-vdW": 2.04, "RPBE": 3.02}}, "top_above_the_free_molecule_eV": {"covered": {"r²SCAN+rVV10": -2.64, "optB88-vdW": -2.92, "RPBE": 1.47, "signs": "differ, but only by RPBE's"}, "clean": {"rev-vdW-DF2": -1.51, "r²SCAN+rVV10": -1.1, "optB88-vdW": -1.81, "RPBE": 2.16}}, "rise_of_the_top_from_the_clean_face_eV": {"r²SCAN+rVV10": -1.54, "optB88-vdW": -1.11, "RPBE": -0.69, "signs": "agree"}, "rates": {"about": "By transition-state theory, at kT/h over the highest in free energy of the top and the two sides, with no tunnelling, diffusion or count of equivalent paths. Where two fragments meet, a constant is per site, and is to be multiplied by both coverages. The adsorbate's atoms vibrate harmonically on a rigid slab, with imaginary modes and those under 50 cm⁻¹ raised to that, which understates the entropy of what is loosely bound. They leave out the layer's own vibrations and the entropy of its arrangements. The products apart have no energy here, so no rise to them is counted.", "°C": [200, 300, 400], "forward": {"rev-vdW-DF2_zero_point_change_to_the_top_eV": -0.21, "rev-vdW-DF2_prefactor_over_the_top_at_300_°C_per_s": "6.8e+10", "log10_rate_constant_per_s": {"rev-vdW-DF2": [-12.0, -8.0, -5.2], "r²SCAN+rVV10": [-12.1, -8.1, -5.3], "optB88-vdW": [-14.2, -9.8, -6.7], "RPBE": [-25.8, -19.4, -14.9], "range": [13.8, 11.4, 9.7], "range_without_RPBE": [2.2, 1.8, 1.5]}}, "from_the_gas": {"about": "Of an ideal gas that is trapped at every collision, and then either leaves or takes this step, on 15 sites a nm². It assumes a free way to where the path begins, which may be a ready hole in the layer, so the real chance may be orders of magnitude lower.", "collisions_per_site_and_s_at_10_Pa": [4000.0, 3700.0, 3400.0], "log10_chance_per_collision_if_the_way_in_is_free": {"rev-vdW-DF2": [0.0, 0.0, 0.0], "r²SCAN+rVV10": [0.0, 0.0, 0.0], "optB88-vdW": [0.0, 0.0, 0.0], "RPBE": [-25.3, -22.9, -21.2], "range": [25.3, 22.9, 21.2], "range_without_RPBE": [0.0, 0.0, 0.0]}}}, "in_rev-vdW-DF2": {"apart": {"Ru(acac)3*": "O to 2 Al (×2); O to 1 Al (×2)", "H*": "H to 1 Al"}, "along_the_path": {"before": {"eV_against_the_top_on_the_structures_mesh": -0.46, "parting_C22–H23_Å": 1.1, "bonded": "Ru to 1 Al; O to 1 Al (×3); C to 1 Al (×4)"}, "top": {"eV_against_the_top_on_the_structures_mesh": 0.0, "parting_C22–H23_Å": 1.49, "bonded": "Ru to 1 Al; O to 1 Al (×3); C to 1 Al (×4); H to 2 Al and 1 Ru"}, "after": {"eV_against_the_top_on_the_structures_mesh": -0.23, "parting_C22–H23_Å": 2.04, "bonded": "Ru to 1 Al; O to 1 Al (×3); C to 1 Al (×5); H to 2 Al and 1 Ru"}}, "at_the_top": {"bonds_to_the_slab_Å": {"Ru1–Al(s)": [2.88], "O7–Al(s)": [1.9], "C22–Al(s)": [2.05], "H23–Al(s)": [1.93, 1.99], "H23–Ru(s)": [1.95], "C24–Al(s)": [2.01], "O29–Al(s)": [1.83], "C36–Al(s)": [2.15], "C38–Al(s)": [2.09], "O43–Al(s)": [1.82]}, "own_bonds_Å": {"C2–C6": 1.5, "Ru1–O7": 2.19, "C6–O7": 1.33, "C6–C8": 1.41, "C8–C10": 1.45, "C10–C11": 1.5, "Ru1–O15": 2.03, "C10–O15": 1.26, "C16–C20": 1.5, "Ru1–O21": 2.04, "C20–O21": 1.3, "C20–C22": 1.44, "C22–C24": 1.54, "C24–C25": 1.52, "Ru1–O29": 2.04, "C24–O29": 1.5, "C30–C34": 1.5, "Ru1–O35": 2.01, "C34–O35": 1.27, "C34–C36": 1.45, "C36–C38": 1.54, "C38–C39": 1.52, "Ru1–O43": 2.19, "C38–O43": 1.5}, "bader_charge_e": -4.21, "bader_charges_e": {"Ru1": 1.31, "C2": 0.01, "C6": 0.57, "O7": -1.3, "C8": -0.25, "C10": 0.81, "C11": -0.01, "O15": -1.07, "C16": 0.0, "C20": 0.69, "O21": -1.04, "C22": -0.66, "C24": -0.17, "C25": 0.01, "O29": -1.21, "C30": 0.01, "C34": 0.78, "O35": -1.06, "C36": -0.5, "C38": -0.17, "C39": 0.02, "O43": -1.25}, "work_function_eV": {"the_layer_alone": 5.0, "with_it": 4.44}, "wavenumbers_cm-1": "1065i 59 74 76 91 93 103 111 121 128 133 138 151 159 164 175 180 184 195 207 220 234 242 253 262 271 271 277 290 295 303 313 328 339 369 390 395 413 419 444 464 482 494 507 537 552 573 585 609 622 633 638 653 698 701 729 737 818 820 852 874 881 902 930 945 949 973 980 980 986 996 997 1001 1004 1024 1083 1087 1096 1100 1142 1164 1180 1200 1218 1247 1297 1321 1326 1341 1342 1346 1349 1351 1353 1387 1398 1403 1409 1419 1421 1422 1424 1425 1427 1442 1446 1455 1488 1509 2885 2891 2903 2914 2918 2927 2932 2944 2969 2979 2989 2991 2992 2999 3004 3007 3025 3032 3044 3054", "to_the_nearest_spectators_Å": ["H12–H(l) 1.94", "H18–H(l) 2.07", "H37–H(l) 2.10"]}}, "notes": ["The two faces' tops are bound in unlike ways, so their difference includes a change of path."], "doubts": ["The barrier to getting through the layer from the gas has no estimate here, and may be what limits this step."], "run_times": ["a search for a fragment's layers with the learned potential PET-MAD (164 atoms): 2,407 s on 16 vCPUs (Intel Xeon).", "anneals by molecular dynamics, and relaxations with a learned potential, and not DFT (144 atoms): 67 s on one shared H100.", "relaxations with a learned potential, and not DFT (144 atoms): 1 s on one shared H100.", "rev-vdW-DF2 relaxation of a slab in our DFT code, 4 runs (144 atoms): 61 to 116 s each on 16 vCPUs (AMD EPYC, Intel Xeon).", "rev-vdW-DF2 single point on a slab in our DFT code, with a search for lower electronic states, 4 runs (144 to 187 atoms): 34 to 869 s each on 16 vCPUs (AMD EPYC, Intel Xeon).", "a search for a fragment's poses with the learned potential PET-MAD (169 atoms): 2,971 s on 16 vCPUs (AMD EPYC).", "a search for a step's saddles with the learned potential PET-MAD, 3 runs (169 to 187 atoms): 2,125 to 2,961 s each on 16 vCPUs (AMD EPYC, Intel Xeon).", "a search for a fragment's poses among spectators with the learned potential PET-MAD (187 atoms): 1,027 s on 16 vCPUs (AMD EPYC).", "rev-vdW-DF2 search for a saddle and its ends in our DFT code, with the learned potential PET-MAD choosing the steps (187 atoms): 1,579 s on 16 vCPUs (AMD EPYC).", "r²SCAN+rVV10 single point on a slab in our DFT code, with a search for lower electronic states, 2 runs (144 to 187 atoms): 307 to 491 s each on 16 vCPUs (Intel Xeon).", "optB88-vdW single point on a slab in our DFT code, with a search for lower electronic states, 2 runs (144 to 187 atoms): 97 to 129 s each on 16 vCPUs (AMD EPYC, Intel Xeon).", "RPBE single point on a slab in our DFT code, with a search for lower electronic states, 2 runs (144 to 187 atoms): 68 to 336 s each on 16 vCPUs (AMD EPYC, Intel Xeon).", "rev-vdW-DF2 force constants of an adsorbate by finite differences in our DFT code, 8 runs (187 atoms): 813 to 1,543 s each on 16 vCPUs (AMD EPYC, Intel Xeon)."]}